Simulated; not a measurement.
{"formula": "NaCaTlSn", "space_group": "F-43m", "property": "effective masses", "method": {"name": "r²SCAN without spin–orbit coupling or phonons, as the bare bands' conductivity masses, averaged over each edge's carriers at 300 K", "program": "The DFT code and BoltzTraP2 26.3.1", "known_error": "In our tests on two lead chalcogenides, of whose gaps spin–orbit coupling takes much, masses without it were about four times the measured ones or more."}, "notes": ["The distance to the next band is the least at one k-point, among the states within 0.1 eV of the edge.", "Coordinates of k are in the reciprocal axes of the conventional cell.", "The remaining notes are on the crystal's structure and ground state.", "With spin–orbit coupling a gap in r²SCAN is usually too narrow, so it needn't be nearer the real one than the gap without."], "caution": "Some of these results are doubtful; see the notes after them.", "values": {"electron_mass_mₑ": 0.14, "electron_density_of_states_mass_mₑ": 1.2, "effective_density_of_conduction_states_at_300_K_per_cm3": 3.4e+19, "conduction_bottom_at": "near k = (0.44, 0.44, 0)", "distance_to_the_next_conduction_band_eV": 0.36, "hole_mass_mₑ": 0.12, "hole_density_of_states_mass_mₑ": 1.3, "effective_density_of_valence_states_at_300_K_per_cm3": 3.5e+19, "valence_top_at": "near k = (0.35, 0.35, 0)", "distance_to_the_next_valence_band_eV": 0.37}, "structure": {"cell": {"a": 7.627}, "sites": [["Na", "4a", 0, 0, 0], ["Ca", "4b", 0.5, 0.5, 0.5], ["Tl", "4c", 0.25, 0.25, 0.25], ["Sn", "4d", 0.75, 0.75, 0.75]], "relaxed_in": "r²SCAN", "starting_structure": "a calculated one from the Alexandria database"}, "ground_state": {"method": "r²SCAN", "program": "dft", "energy_above_hull_meV_per_atom": 30, "magnetic_order": "none"}, "notes_on_the_results": {"notes": ["Spin–orbit coupling, which is left out, takes much of HSE06's gap, so the real masses may be far from these, and even several times lighter.", "With spin–orbit coupling HSE06 leaves little or no gap, so the real crystal may be a semimetal without these band edges.", "The remaining notes are on the crystal's structure and ground state.", "In r²SCAN, a gap as narrow as this crystal's is often half the real one, or less.", "Spin–orbit coupling takes the ground state's density of states at the Fermi level from 0.00 to 0.03 per eV per atom."]}, "run_times": {"this_property": ["r²SCAN single point with band energies, 6 runs (4 atoms, 6×6×6 k-mesh): from 8 s (bands at 29 k-points) to 24 s (bands at 320 k-points) on 4 vCPUs (Intel Xeon), summing to 93 s.", "BoltzTraP2, band interpolation and Boltzmann transport (4 atoms, 5 bands, 632 irreducible k-points): 22 s on 4 vCPUs (AMD EPYC).", "Together these used 7.7 vCPU-minutes."]}}